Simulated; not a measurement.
{"formula": "Ca3Te2Se", "space_group": "Immm", "property": "refractive index and optical absorption", "method": {"name": "r²SCAN+rVV10 by independent particles, moved to HSE06's gap, without excitons, local fields, phonons or spin–orbit coupling", "program": "dft", "known_error": "In our tests on 54 crystals with direct gaps over 1.2 eV, it missed the refractive index measured below the gap by 3% on average, while Abbe numbers were about a quarter too high, and absorption near the edge was often only half the measured."}, "notes": ["If p, d or f levels of Te form a band edge, spin–orbit coupling mixes them, which can brighten a weak or forbidden transition, though not one that parity forbids, and can shrink the spread between polarisations.", "The onsets share the error of HSE06's gap. In our tests on 150 semiconductors to which it gave 1 to 4 eV, HSE06 missed the measured gap by 0.3 eV on average, and was up to about 1 eV too narrow in ionic ones.", "Coordinates of k are in the reciprocal axes of the conventional cell.", "The remaining notes are on the crystal's structure and ground state.", "The gap in r²SCAN+rVV10 is typically 20 to 30% too narrow, by our tests.", "With spin–orbit coupling a gap in r²SCAN+rVV10 is usually too narrow, so it needn't be nearer the real one than the gap without."], "caution": "Some of these results are doubtful; see the notes after them.", "values": {"refractive_index_at_long_wavelengths": 2.38, "electronic_permittivity": 5.67, "refractive_index_at_589_nm": 2.54, "refractive_index_at_589_nm_by_polarisation": {"along a": 2.54, "along b": 2.53, "along c": 2.54}, "birefringence_at_long_wavelengths": 0.005, "birefringence_at_589_nm": 0.006, "abbe_number": null, "onset_of_direct_absorption_at_1_per_μm_eV": 3.26, "onset_above_band_gap_eV": 0.94, "onset_of_direct_absorption_at_10_per_μm_eV": 3.59, "direct_absorption_at_589_nm_per_μm": 0, "efficiency_of_an_ideal_solar_cell_0.5_μm_thick_by_direct_absorption_percent": 1.8}, "structure": {"cell": {"a": 4.372, "b": 6.224, "c": 13.181}, "sites": [["Ca", "2a", 0, 0, 0], ["Ca", "4i", 0, 0, 0.345], ["Te", "4j", 0.5, 0, 0.1692], ["Se", "2d", 0.5, 0, 0.5]], "relaxed_in": "r²SCAN+rVV10", "starting_structure": "a calculated one from the Alexandria database"}, "ground_state": {"method": "r²SCAN+rVV10", "program": "dft", "energy_above_hull_meV_per_atom": 23, "magnetic_order": "none"}, "notes_on_the_results": {"notes": ["Every transition is moved up by 0.43 eV, which makes the least direct gap 2.95 eV, as in HSE06. The band gap in HSE06 is 2.32 eV, and without phonons nothing is absorbed between the two.", "The transition across r²SCAN+rVV10's least direct gap, at the zone-boundary point k = (0, 0, 1), is forbidden or nearly so: its Kane energy 2|p|²/m is under 0.01 eV. The first transition at that point whose mean Kane energy is 1 eV or more lies 0.26 eV higher.", "Direct absorption that is under 1 per μm, but can still matter in a thick piece, begins at the least direct gap of 2.95 eV.", "Some polarisation reaches 1 per μm at 3.21 eV, and at 3.52 eV all of them do, a spread of 0.30 eV. By axis, it is first reached at 3.21 eV along a, 3.52 eV along b and 3.39 eV along c.", "Up to 10 eV, the mean ε₂, smoothed, has a peak of 9.4 at 6.0 eV.", "The mean index rises by 0.1367 from 656 to 486 nm, for an Abbe number of 11.3, which doesn't count, since with phonons the crystal would absorb some of that light across its indirect gap.", "Sunlight (AM1.5G) offers 8.6 mA/cm² above the band gap of 2.32 eV, of which a film 500 nm thick on a mirror, with no reflection at its front, absorbs 1.0 by direct transitions. With only the radiative loss of a perfect absorber with that gap, a film's efficiency would be 1.8%. With so indirect a gap a real film also absorbs with a phonon's help, as silicon does, and could be far more efficient.", "Spin–orbit coupling, which is left out, narrows the least direct gap by 0.15 eV, and may move the onsets by as much."]}, "run_times": {"this_property": ["HSE06 single point with band energies (6 atoms, 48 k-points, bands at 1 k-point): 13 s on 16 vCPUs (AMD EPYC).", "r²SCAN+rVV10 single point with independent-particle optics, 2 runs (6 atoms, 120 k-points): 15 s (1 k-point for the optics, 29 empty bands) and 2.9 min (48 empty bands) on 4 vCPUs (AMD EPYC).", "Together these used 16 vCPU-minutes."]}}